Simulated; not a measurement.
{"formula": "Bi2In2Se5", "space_group": "P-3m1", "property": "plasma frequency and Fermi velocity", "method": {"name": "r²SCAN+rVV10", "program": "The DFT code and BoltzTraP2 26.3.1", "known_error": "In our tests on 28 metals, its plasma frequencies missed the measured ones by 13% in the median and were mostly too high, most of all in the magnets Fe and FeSn, at 1.7 and 2.6 times the measured."}, "notes": ["BoltzTraP2 interpolated the bands from 2093 irreducible k-points. The sums over the Fermi surface are at 300 K, without spin–orbit coupling. The plasma frequency is Drude's, unscreened. All electrons are taken to have one mean free path λ, which isn't calculated. Correlations that make electrons heavier are left out."], "values": {"plasma_frequency_eV": 1.54, "rms_fermi_velocity_1e5_m_per_s": 3.89, "resistivity_times_mean_free_path_1e-16_ohm_m2": 84.9, "lowest_plasma_frequency_eV": 1.01, "highest_plasma_frequency_eV": 1.75, "resistivity_times_mean_free_path_along_best_axis_1e-16_ohm_m2": 67.7, "resistivity_times_mean_free_path_along_worst_axis_1e-16_ohm_m2": 173}, "structure": {"cell": {"a": 4.157, "c": 16.326}, "sites": [["Bi", "2c", 0, 0, 0.322], ["In", "2d", "1/3", "2/3", 0.1005], ["Se", "1a", 0, 0, 0], ["Se", "2d", "1/3", "2/3", 0.4157], ["Se", "2d", "1/3", "2/3", 0.799]], "relaxed_in": "r²SCAN+rVV10", "starting_structure": "a calculated one from the Alexandria database"}, "ground_state": {"method": "r²SCAN+rVV10", "program": "dft", "energy_above_hull_meV_per_atom": 59, "magnetic_order": "none"}, "notes_on_the_results": {"notes": ["The plasma frequency is 1.75 eV in the ab plane and 1.01 along c, with a root mean square of 1.54.", "The resistivity times λ is 67.7 × 10⁻¹⁶ Ω m² in the ab plane and 173 along c, with a harmonic mean of 84.9.", "The remaining notes are on the crystal's structure and ground state.", "Spin–orbit coupling takes the ground state's density of states at the Fermi level from 0.16 to 0.22 per eV per atom."]}, "run_times": {"this_property": ["r²SCAN+rVV10 single point with band energies, 9 runs (9 atoms, 225 k-points): from 6 s (bands at 42 k-points) to 93 s (bands at 2,093 k-points) on 16 vCPUs (AMD EPYC), summing to 3.8 min.", "BoltzTraP2, band interpolation and Boltzmann transport, 5 runs (9 atoms, 3 bands): from 2 s (42 irreducible k-points) to 32 s (2,093 irreducible k-points) on 4 vCPUs (AMD EPYC), summing to 45 s.", "Together these used 64 vCPU-minutes."]}}